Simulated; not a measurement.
{"formula": "Sr4Pt3Au", "space_group": "Pmm2", "property": "orbital make-up of the electronic states", "method": {"name": "r²SCAN, with Löwdin's projections of the states", "program": "our DFT code", "known_error": "In our tests on 61 crystals, our DFT code and VASP agreed within 0.05 eV on a centre and 1 point on a share nine times in ten, but another choice of orbitals often changes a share by 10 to 60% of itself, and typically moves a centre by 0.1 eV, or by 0.3 for an early metal's d and 0.7 for a metal's p."}, "notes": ["Our DFT code projects the states on free atoms' orbitals, made orthogonal by Löwdin's method, and our own script averages over energy, so counts and shares are approximate.", "A shell's centre is the mean energy of the middle 80% of its filled states, over all its element's atoms, and its marks are the means around their 10% and 90% points. Its count includes its share of the bonds, so a formally empty shell has one too.", "Energies are from the Fermi level, and states are counted down to −12 eV. A shell may have gaps between its marks, so its centre is a mean and needn't be a level. Weight in a distant band can pull a mark far out, and the centre too.", "Densities of states are of both spins, and are converged to about 5%, except beside narrow peaks and in dips. Those at the Fermi level are averaged over about 0.1 eV, so beside a steep edge they take in its tail.", "The empty d shell of Sr is projected on for the shares, and not for the counts.", "The d shell of Sr is wide enough to take in part of the neighbours' states, so its weight at the Fermi level can be too high.", "These states are calculated without spin–orbit coupling, which would split Au 5d and Pt 5d."], "caution": "Some of these results are doubtful; see the notes after them.", "values": {"filled_shells": {"Pt 5d": {"electrons_per_atom": 9.5, "centre_eV": -2.46, "lower_mark_eV": -3.6, "upper_mark_eV": -1.4}, "Au 5d": {"electrons_per_atom": 9.8, "centre_eV": -4.87, "lower_mark_eV": -5.3, "upper_mark_eV": -3.7}}, "states_at_the_fermi_level_per_eV_per_atom": 0.28, "mean_states_per_eV_per_atom_in_ranges_from_the_fermi_level": {"−1.5 to 0 eV": 0.47, "−0.3 to 0 eV": 0.24, "0 to 0.3 eV": 0.32, "0 to 1.5 eV": 0.48}, "shares_at_the_fermi_level_percent": {"Sr 4d": 43, "Pt 5d": 13, "Au 5d": 1, "the rest": 43}, "states_at_the_fermi_level_per_eV_per_atom_of_its_element": {"Sr 4d": 0.24, "Pt 5d": 0.093, "Au 5d": 0.023}}, "structure": {"cell": {"a": 4.228, "b": 4.538, "c": 11.275}, "sites": [["Sr", "1a", 0, 0, 0], ["Sr", "1b", 0, 0.5, 0.292], ["Sr", "1c", 0.5, 0, 0.506], ["Sr", "1d", 0.5, 0.5, 0.7746], ["Pt", "1a", 0, 0, 0.719], ["Pt", "1b", 0, 0.5, 0.5689], ["Pt", "1c", 0.5, 0, 0.2175], ["Au", "1d", 0.5, 0.5, 0.0691]], "relaxed_in": "r²SCAN", "starting_structure": "a calculated one from the Alexandria database"}, "ground_state": {"method": "r²SCAN", "program": "our DFT code", "energy_above_hull_meV_per_atom": 12, "magnetic_order": "none"}, "notes_on_the_results": {"notes": ["Within 1.5 eV of the Fermi level the density of states, per eV and atom and averaged over about 0.1 eV, is highest (1.23) at the lower end of that range. Within 1.5 eV of the Fermi level it is lowest (0.087) at −0.65 eV.", "The rest of the states lies in shells that aren't named, such as most elements' outer s, or in no orbital, as between the atoms. At the Fermi level it is so large that the named shells are a poor description. Most metals' empty p shells aren't projected on, so their neighbours' counts and shares take in part of that weight."]}, "run_times": {"this_property": ["Our DFT code, r²SCAN single point with density of states, 2 runs (8 atoms, 288 k-points, 1,440-point k-mesh for the density of states): 49 to 50 s each on 16 vCPUs (AMD EPYC).", "Of these, the runs added for the analysis of the shells (methods run: r²SCAN) used 13 vCPU-minutes.", "Of these, the runs added for the analysis of the Fermi level (methods run: r²SCAN) used 13 vCPU-minutes.", "A calculation may also rest on runs that weren't added for it."]}}